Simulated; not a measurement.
{"formula": "LaMg2Ni3", "space_group": "P6/mmm", "property": "relaxed structure and formation energy", "method": {"name": "r²SCAN", "program": "dft", "known_error": "On alloys and other crystals with few anions or none in our tests, it missed measured formation enthalpies by 0.05 eV per atom and volumes by 1.5% on average. Its competing phases and elements may have used any of our builds. Put on one zero, their energies agreed within 0.13 meV per atom in nine of ten, but about one magnetic run in fifty ended in another state."}, "notes": ["A learned potential took the relaxation's first steps, and DFT finished it. No distortion of lower symmetry was looked for, except any that an order of spins or orbitals brings, so the crystal may be unstable against one.", "The hull is built from a list of measured and predicted phases of these elements, in the same method. Most of those were relaxed by a learned potential and then loosely by DFT, which in a few left the potential's cell as it was.", "In our tests the cohesive energies of 22 transition metals missed by 0.4 eV per atom on average, and a compound carries its elements' errors in proportion.", "The states at the Fermi level are averaged over about 0.1 eV.", "The formation energy is relative to double hcp La, hcp Mg and ferromagnetic fcc Ni.", "Our list of phases has no other structure of this formula, so none was compared."], "structure": {"cell": {"a": 5.303, "c": 4.408}, "sites": [["La", "1a", 0, 0, 0], ["Mg", "2d", "1/3", "2/3", 0.5], ["Ni", "3f", 0.5, 0, 0]], "relaxed_in": "r²SCAN", "before_relaxation": {"source": "a guess, made by putting other elements into another crystal's structure, and relaxing or resizing it with learned potentials", "space_group": "P6/mmm", "cell": {"a": 5.292, "c": 4.366}, "sites": [["La", "1a", 0, 0, 0], ["Mg", "2d", "1/3", "2/3", 0.5], ["Ni", "3f", 0.5, 0, 0]]}}, "values": {"formation_energy_eV_per_atom": -0.221, "energy_above_hull_meV_per_atom": 0, "cohesive_energy_eV_per_atom": 3.77, "band_gap_eV": 0.0, "states_at_fermi_level_per_eV_per_atom": 0.4, "unenhanced_sommerfeld_coefficient_mJ_per_K2_per_mol_of_atoms": 0.95, "density_g_per_cm3": 5.62, "volume_Å3_per_atom": 17.89, "magnetic_order": "none", "dimensions_of_bonding": 3, "is_polar": false, "nearest_neighbours_Å": {"La–Ni": 2.65, "Mg–Ni": 2.68}, "neighbours": {"La": "6 Ni at 2.65 Å", "Mg": "6 Ni at 2.68 Å and 3 Mg at 3.06 Å", "Ni": "2 La at 2.65 Å, 4 Ni at 2.65 Å and 4 Mg at 2.68 Å"}, "shortest_distances_of_other_pairs_Å": {"La–Mg": 3.77}, "lowest_mixture_of_other_formulas": [{"formula": "LaMgNi4", "space_group": "F-43m", "share_of_atoms": 0.571, "formation_energy_eV_per_atom": -0.241, "structure_is_from": "the Materials Project"}, {"formula": "LaMg2Ni", "space_group": "Cmcm", "share_of_atoms": 0.286, "formation_energy_eV_per_atom": -0.208, "structure_is_from": "the Materials Project"}, {"formula": "Mg2Ni", "space_group": "P6_222", "share_of_atoms": 0.143, "formation_energy_eV_per_atom": -0.123, "structure_is_from": "the Materials Project"}], "energy_above_that_mixture_meV_per_atom": -6}, "notes_on_the_results": {"notes": ["The relaxed crystal is itself among the listed phases, one built by analogy with a form of LaNi₃Zn₂.", "No lower state came from starting with parallel spins."]}, "run_times": {"relaxation_and_ground_state": ["The learned potential PET-OMat, first guess at the structure, which DFT may not use (6 atoms): 11 s on 4 vCPUs (AMD EPYC).", "r²SCAN single point, 5 runs (6 atoms): from 8 s (392 k-points, light settings) to 15 s (1,100 k-points) on 4 vCPUs (AMD EPYC), summing to 64 s.", "r²SCAN relaxation (6 atoms, 441 k-points, 4 steps): 14 s on 4 vCPUs (AMD EPYC).", "r²SCAN single point with band energies (6 atoms, 576 k-points, bands at 182 k-points): 16 s on 4 vCPUs (AMD EPYC).", "Together these used 7.0 vCPU-minutes."]}}